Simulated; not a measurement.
{"formula": "C4H10Co2Cs2O12P4", "space_group": "P2_1/c", "property": "relaxed structure and formation energy", "method": {"name": "r²SCAN+rVV10", "program": "dft", "known_error": "On molecular and organic crystals with hydrogen in our tests, none with a Hubbard U, it put 14 formation energies 0.1 eV per atom below their measured enthalpies, and made volumes 5% too small, on average. Its competing phases and elements may have used any of our builds. Put on one zero, their energies agreed within 0.13 meV per atom in nine of ten, but about one magnetic run in fifty ended in another state."}, "notes": ["The hull is built from a list of measured and predicted phases of these elements, in the same method. Most of those were relaxed by a learned potential and then loosely by DFT, which in a few left the potential's cell as it was.", "In our tests the cohesive energies of 22 transition metals missed by 0.4 eV per atom on average, and a compound carries its elements' errors in proportion.", "The formation energy leaves out zero-point energy, which matters with so much hydrogen.", "An organic compound can lie far above the hull and still keep, since its bonds change only over high barriers.", "The groups are judged by their atoms' distances, and leave out bonds to metals.", "A label such as H1 counts that element's sites, in the structure's order.", "Our list of phases has no other structure of this formula, so none was compared.", "Without a U, the gap in r²SCAN+rVV10 of a compound with moments on an open d shell can be several times too narrow.", "r²SCAN+rVV10 can choose the wrong magnetic order, or give one to a crystal that really has none."], "structure": {"cell": {"a": 8.115, "b": 9.591, "c": 10.765, "beta": 101.35}, "sites": [["Cs", "4e", 0.2425, 0.0718, 0.4154], ["Co", "4e", 0.2513, 0.7229, 0.1689], ["H", "4e", 0.0456, 0.5451, 0.6398], ["H", "4e", 0.1593, 0.0267, 0.9459], ["H", "4e", 0.2462, 0.1935, 0.717], ["H", "4e", 0.3852, 0.6216, 0.4424], ["H", "4e", 0.3962, 0.1143, 0.0512], ["C", "4e", 0.0315, 0.5124, 0.4386], ["C", "4e", 0.491, 0.5503, 0.4435], ["P", "4e", 0.0243, 0.6933, 0.3918], ["P", "4e", 0.4597, 0.0392, 0.7935], ["O", "4e", 0.0714, 0.7009, 0.2609], ["O", "4e", 0.1573, 0.2413, 0.1163], ["O", "4e", 0.1478, 0.7221, 0.9897], ["O", "4e", 0.3204, 0.1472, 0.8024], ["O", "4e", 0.3762, 0.6085, 0.7216], ["O", "4e", 0.4058, 0.5634, 0.1843]], "relaxed_in": "r²SCAN+rVV10", "before_relaxation": {"source": "a measured one from the Crystallography Open Database", "space_group": "P2_1/c", "cell": {"a": 8.258, "b": 9.622, "c": 10.79, "beta": 101.38}, "sites": [["Cs", "4e", 0.2444, 0.0715, 0.4142], ["Co", "4e", 0.256, 0.7216, 0.1715], ["H", "4e", 0.0436, 0.5377, 0.6283], ["H", "4e", 0.1389, 0.0244, 0.9456], ["H", "4e", 0.3034, 0.1977, 0.7363], ["H", "4e", 0.3976, 0.6099, 0.4421], ["H", "4e", 0.4114, 0.1045, 0.0515], ["C", "4e", 0.0284, 0.5129, 0.4385], ["C", "4e", 0.4901, 0.5479, 0.4417], ["P", "4e", 0.0301, 0.6939, 0.3935], ["P", "4e", 0.4565, 0.0435, 0.7932], ["O", "4e", 0.0786, 0.7001, 0.2646], ["O", "4e", 0.1472, 0.2457, 0.1161], ["O", "4e", 0.1494, 0.7258, 0.9929], ["O", "4e", 0.3215, 0.1511, 0.8012], ["O", "4e", 0.3819, 0.6112, 0.7219], ["O", "4e", 0.4026, 0.5592, 0.1853]]}}, "values": {"formation_energy_eV_per_atom": -1.355, "energy_above_hull_meV_per_atom": 50, "cohesive_energy_eV_per_atom": 4.71, "band_gap_eV": 2.49, "gap_is_direct": true, "least_direct_gap_eV": 2.49, "density_g_per_cm3": 3.06, "volume_Å3_per_atom": 12.08, "magnetic_order": "antiferromagnetic", "kind_of_order_is_decided_in_this_method": true, "net_moment_μB_per_formula_unit": 0.0, "covalent_groups_of_non_metals_per_formula_unit": {"C2H4O6P2": 1, "C2H6O6P2": 1}, "dimensions_of_bonding": 3, "is_polar": false, "nearest_neighbours_Å": {"H–C": 1.09, "H–O": 1.09, "P–O": 1.53, "Co–O": 1.93, "Cs–O": 2.99}, "neighbours": {"Cs": "7 O at 2.99 to 3.24 Å [1 more O at 3.55 Å]", "Co": "4 O (2 at 1.93, 1 at 1.95 and 1 at 1.96 Å) [CoO₄ tetrahedron, angles 103 to 114°]", "H1, H2, H4 and H5": "1 C at 1.09 to 1.10 Å", "H3": "2 O at 1.09 and 1.33 Å (176° apart)", "C1 and C2": "2 H at 1.09 to 1.10 Å (106 to 107° apart), 1 C at 1.53 to 1.54 Å and 1 P at 1.80 Å (C–C–P 113°)", "P1 and P2": "3 O at 1.53 to 1.55 Å and 1 C at 1.80 Å", "O1, O3 and O5": "1 P at 1.53 to 1.54 Å, 1 Co at 1.93 to 1.95 Å (P–O–Co 139 to 146°) and 1 Cs at 3.07 to 3.12 Å", "O2": "1 H at 1.33 Å, 1 P at 1.53 Å and 1 Cs at 2.99 Å", "O4": "1 H at 1.09 Å, 1 P at 1.55 Å and 1 Cs at 3.07 Å", "O6": "1 P at 1.53 Å, 1 Co at 1.96 Å (P–O–Co 130°) and 2 Cs at 3.21 and 3.24 Å"}, "shortest_distances_of_other_pairs_Å": {"Cs–Co": 3.92}, "lowest_mixture_of_other_formulas": [{"formula": "Cs(H3PO4)(H2PO4)", "space_group": "P2_1/c", "share_of_atoms": 0.471, "formation_energy_eV_per_atom": -1.838, "structure_is_from": "the Materials Project"}, {"formula": "CsH2PO4", "space_group": "P2_1", "share_of_atoms": 0.235, "formation_energy_eV_per_atom": -2.001, "structure_is_from": "the Materials Project"}, {"formula": "CH4", "space_group": "I-43m", "share_of_atoms": 0.11, "formation_energy_eV_per_atom": -0.258, "structure_is_from": "the Materials Project"}, {"formula": "C", "share_of_atoms": 0.096}, {"formula": "Co2P", "space_group": "Fm-3m", "share_of_atoms": 0.088, "formation_energy_eV_per_atom": -0.465, "structure_is_by_analogy": true}], "energy_above_that_mixture_meV_per_atom": 50}, "measured": ["The calculation began from the structure of COD 2016118 (Fu et al., Acta Crystallographica C, 2007, doi:10.1107/S0108270107029113).", "Measured: volume 12.36 Å³/atom (293 K, diffraction)."], "notes_on_the_results": {"notes": ["DFT reaches this structure both by itself and after a learned potential has taken the relaxation's first steps. No distortion of lower symmetry was looked for, except any that an order of spins or orbitals brings, so the crystal may be unstable against one.", "Through its 4 O, Co shares corners with 4 P. Through its 1 C and 3 O, each P shares corners with 2 Co. That count leaves out Cs.", "The formation energy is relative to bcc Cs, ferromagnetic fcc Co (lower in r²SCAN+rVV10 than its usual form), H₂ molecules, graphite, black P (measured enthalpies usually start from red P or else from white P, which lies higher) and O₂ molecules.", "The Co₂P in the mixture lies 40 meV per atom below a measured form, which is in space group Pnma (COD 9009202).", "The band gap is direct, at the zone-boundary point k = (0.5, 0.5, −0.5). The valence bands are as high at the zone-boundary point k = (0.5, 0, 0), to within 0.01 eV. The conduction bands are as low at a point near k = (0.3, 0.33, −0.45), to within 0.01 eV. Here k is in the reciprocal axes of the conventional cell."]}, "run_times": {"relaxation_and_ground_state": ["The learned potential PET-OMat, first guess at the structure, which DFT may not use (68 atoms): 22 s on 4 vCPUs (AMD EPYC).", "r²SCAN+rVV10 single point, 22 runs: from 13 s (68 atoms, 12 k-points, light settings) to 97 s (68 atoms, 54 k-points, spin-polarised) on 16 vCPUs, summing to 11 min.", "r²SCAN+rVV10 relaxation, 2 runs (68 atoms, 12 k-points, spin-polarised, 10 steps): 54 to 63 s each on 16 vCPUs (AMD EPYC).", "r²SCAN+rVV10 single point with band energies, 2 runs (68 atoms, 54 k-points, spin-polarised): 99 s (bands at 52 k-points) and 2.1 min (bands at 71 k-points) on 16 vCPUs (AMD EPYC).", "Together these used 4.5 vCPU-hours."]}}